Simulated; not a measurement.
{"formula": "Zr2Fe2Zn", "space_group": "Immm", "property": "electric field gradients and quadrupole couplings", "method": {"name": "r²SCAN", "program": "dft", "known_error": "In our tests on 74 crystals, none a known magnet or with a U, 83 quadrupole couplings lay typically 10% from the measured ones, but small ones can be far off, and in four salts with nearly degenerate d orbitals Fe's Mössbauer splittings were mostly 1.6 to 3 times too large."}, "notes": ["The gradients are for atoms at rest. Vzz is the tensor's principal value of largest size. A coupling is the size of eQVzz/h, for the isotope's tabulated quadrupole moment Q (Stone, IAEA, INDC(NDS)-0833, 2021).", "The gradients are those of the magnetic state, whose order, uneven filling of the orbitals or slight distortion can give a site a gradient or an asymmetry that the structure's symmetry forbids. Where it makes a site's atoms differ, the largest is given. An NQR line leaves out the hyperfine field of that order, which would split it.", "The remaining notes are on the crystal's structure and ground state.", "r²SCAN puts the magnetic metals Cr, Fe and Co too low in energy beside many of their compounds, so one that has been made can seem unstable, most of all where that element is among its competing phases.", "r²SCAN can give a metal moments that are too large, or that the real one lacks, and can choose the wrong order."], "caution": "Some of these results are doubtful; see the notes after them.", "structure": {"cell": {"a": 4.02, "b": 5.307, "c": 7.753}, "sites": [["Zr", "4i", 0, 0, 0.2952], ["Fe", "4g", 0, 0.2879, 0], ["Zn", "2b", 0, 0.5, 0.5]], "relaxed_in": "r²SCAN", "starting_structure": "a calculated one from the Alexandria database"}, "values": {"sites": {"Zr": {"Vzz_1e21_V_per_m2": -1.48, "asymmetry": 0.79, "isotope": "91Zr", "quadrupole_coupling_size_MHz": 6.3, "highest_NQR_line_MHz": 1.72}, "Fe": {"Vzz_1e21_V_per_m2": -4.62, "asymmetry": 0.44}, "Zn": {"Vzz_1e21_V_per_m2": 6.2, "asymmetry": 0.63, "Vzz_axis": "along c", "isotope": "67Zn", "quadrupole_coupling_size_MHz": 18.3, "highest_NQR_line_MHz": 5.14}}}, "ground_state": {"method": "r²SCAN", "program": "dft", "energy_above_hull_meV_per_atom": 180, "magnetic_order": "antiferromagnetic"}, "notes_on_the_results": {"notes": ["At Zr and Fe, a coarser mesh of k-points may change the gradient by up to a quarter, or by 0.04 × 10²¹ V/m² where it is small."]}, "run_times": {"this_property": ["r²SCAN single point with electric field gradients, 2 runs (10 atoms, spin-polarised): 1.7 min (2,400 k-points) and 1.8 min (1,120 k-points) on 16 vCPUs (Intel Xeon)."]}}